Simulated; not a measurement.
{"formula": "FeRhGa2", "space_group": "P4/mmm", "property": "relaxed structure and formation energy", "method": {"name": "r²SCAN", "program": "dft", "known_error": "On magnetic metals in our tests, it missed measured formation enthalpies by 0.08 eV per atom and volumes by 2% on average. Its competing phases and elements may have used any of our builds. Put on one zero, their energies agreed within 0.13 meV per atom in nine of ten, but about one magnetic run in fifty ended in another state."}, "notes": ["A learned potential took the relaxation's first steps, and DFT finished it. No distortion of lower symmetry was looked for, except any that an order of spins or orbitals brings, so the crystal may be unstable against one.", "The hull is built from a list of measured and predicted phases of these elements, in the same method. Most of those were relaxed by a learned potential and then loosely by DFT, which in a few left the potential's cell as it was.", "In our tests the cohesive energies of 22 transition metals missed by 0.4 eV per atom on average, and a compound carries its elements' errors in proportion.", "The states at the Fermi level are averaged over about 0.1 eV.", "The formation energy is relative to ferromagnetic bcc Fe, fcc Rh and α-Ga.", "r²SCAN puts the magnetic metals Cr, Fe and Co too low in energy beside many of their compounds, so one that has been made can seem unstable, most of all where that element is among its competing phases. In our tests, the formation energies of CoSb, Co₂P, Zr₂Co, HfCo₂, FeGe, FeSi and Cr₃Si lay about 0.1 to 0.2 eV per atom above measured ones, but those of Pt's alloys with Cr or Fe (CrPt₃, FePt, FePt₃ and Fe₃Pt) lay about as far below.", "r²SCAN can give a metal moments that are too large, or that the real one lacks, and can choose the wrong order."], "structure": {"cell": {"a": 2.893, "c": 6.316}, "sites": [["Fe", "1a", 0, 0, 0], ["Rh", "1b", 0, 0, 0.5], ["Ga", "2h", 0.5, 0.5, 0.2488]], "relaxed_in": "r²SCAN", "before_relaxation": {"source": "a calculated one from the Alexandria database", "space_group": "P4/mmm", "cell": {"a": 2.96, "c": 5.93}, "sites": [["Fe", "1a", 0, 0, 0], ["Rh", "1b", 0, 0, 0.5], ["Ga", "2h", 0.5, 0.5, 0.2338]]}}, "values": {"formation_energy_eV_per_atom": -0.348, "energy_above_hull_meV_per_atom": 116, "cohesive_energy_eV_per_atom": 4.29, "band_gap_eV": 0.0, "states_at_fermi_level_per_eV_per_atom": 0.18, "unenhanced_sommerfeld_coefficient_mJ_per_K2_per_mol_of_atoms": 0.42, "density_g_per_cm3": 9.37, "volume_Å3_per_atom": 13.21, "magnetic_order": "antiferromagnetic", "kind_of_order_is_decided_in_this_method": true, "net_moment_μB_per_formula_unit": 0.0, "dimensions_of_bonding": 3, "is_polar": false, "nearest_neighbours_Å": {"Fe–Ga": 2.58, "Rh–Ga": 2.59}, "neighbours": {"Fe": "8 Ga at 2.58 Å and 4 Fe at 2.89 Å", "Rh": "8 Ga at 2.59 Å and 4 Rh at 2.89 Å", "Ga": "4 Fe at 2.58 Å, 4 Rh at 2.59 Å and 4 Ga at 2.89 Å"}, "shortest_distances_of_other_pairs_Å": {"Fe–Rh": 3.16}, "lowest_mixture_of_other_formulas": [{"formula": "Rh3Ga5", "space_group": "P-1", "share_of_atoms": 0.667, "formation_energy_eV_per_atom": -0.633, "structure_is_from": "the Materials Project"}, {"formula": "Fe3Ga", "space_group": "Pm-3m", "share_of_atoms": 0.333, "formation_energy_eV_per_atom": -0.126, "structure_is_from": "the Materials Project"}], "energy_above_that_mixture_meV_per_atom": 116}, "notes_on_the_results": {"notes": ["Another structure of this formula, one built by analogy with a form of RuRhGa₂, in space group I4/mmm, lies 7 meV per atom below the crystal. That structure has a formation energy of −0.356 eV per atom and 13.3 Å³ per atom, and is listed with 4 atoms in its primitive cell. On its own mesh of k-points, that structure's gap is zero in r²SCAN.", "Its electrons could fill whole bands, but these overlap the next by at least 1.33 eV."]}, "run_times": {"relaxation_and_ground_state": ["The learned potential PET-OMat, first guess at the structure, which DFT may not use (4 atoms): 9 s on 4 vCPUs (Intel Xeon).", "r²SCAN single point, 15 runs: from 5 s (4 atoms, 784 k-points, light settings) to 16 s (8 atoms, 810 k-points, spin-polarised) on 4 vCPUs (AMD EPYC), summing to 2.1 min.", "r²SCAN single point (16 atoms, 250 k-points, spin-polarised, light settings): 12 s on 16 vCPUs (AMD EPYC).", "r²SCAN relaxation, 4 runs (4 atoms): from 10 s (648 k-points, 6 steps) to 24 s (810 k-points, spin-polarised, 9 steps) on 4 vCPUs (AMD EPYC), summing to 57 s.", "r²SCAN relaxation, 4 runs (spin-polarised): from 10 s (8 atoms, 384 k-points, 5 steps) to 18 s (4 atoms, 4,046 k-points, 6 steps) on 16 vCPUs (AMD EPYC), summing to 52 s.", "r²SCAN single point, 2 runs (8 atoms, spin-polarised, light settings): 13 s (324 k-points) and 15 s (392 k-points) on 4 vCPUs (AMD EPYC).", "r²SCAN single point with band energies (8 atoms, 810 k-points, bands at 193 k-points, spin-polarised): 16 s on 16 vCPUs (AMD EPYC).", "Together these used 36 vCPU-minutes."]}}